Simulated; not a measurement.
{"formula": "C15H10O6Zn", "space_group": "P2/c", "property": "one free layer's structure and bands, and the energy to peel it off the crystal", "method": {"name": "r²SCAN+rVV10, with HSE06 for the gap that is marked so", "program": "dft", "known_error": "In our tests its exfoliation energies lay within the wide scatter of measurements for three crystals and 35% under the one measurement for a fourth, the gaps of 11 monolayers were on average a fifth narrower than tunnelling spectra give on a substrate (which itself narrows them), and the ionisation energies of three dichalcogenides were within 0.15 eV of the usual values on a substrate, so that with the narrow gaps their affinities came out 0.4 to 0.6 eV too large, while wide-gap BN's ionisation energy was 1.5 eV too small. Those tests were all without HSE06."}, "notes": ["Energies are for each Å² that the layer has in the crystal.", "The layers touch through hydrogen atoms and may be held by hydrogen bonds, which hold none of the crystals in our tests.", "Here k is in the reciprocal vectors of the layer's cell.", "The layer's values leave out spin–orbit coupling.", "The shortest contact between the crystal's layers is H–O.", "The layer was relaxed with about 14 Å of vacuum between its images, keeping its symmetry, and wasn't tested for distortions or unstable vibrations.", "The space group and the ground state are the bulk crystal's, as are the sizes of the errors in the later notes, though their warnings about the method hold for the layer too.", "The remaining notes are on the crystal's structure and ground state.", "The gap in r²SCAN+rVV10 is typically 20 to 30% too narrow, by our tests."], "caution": "Some of these results are doubtful; see the notes after them.", "values": {"exfoliation_energy_meV_per_Å2": null, "exfoliation_energy_without_relaxing_the_layer_meV_per_Å2": 38.8, "layer_band_gap_eV": null, "layer_spacing_in_the_crystal_Å": 6.37, "shortest_contact_between_layers_Å": 1.64}, "structure": {"free_layer": {"layer_group_in_its_standard_setting": "p112/a", "cell": {"a": 6.353, "b": 14.94, "gamma": 113.57}, "columns": ["element", "x", "y", "height_Å"], "atoms": [["Zn", 0.75, 0.0, -1.103], ["Zn", 0.25, 0.0, 1.103], ["H", 0.6659, 0.6516, -4.402], ["H", 0.8341, 0.3483, -4.402], ["H", 0.6477, 0.0178, -3.732], ["H", 0.8523, 0.9822, -3.732], ["H", 0.7305, 0.1878, -3.251], ["H", 0.7695, 0.8122, -3.251], ["H", 0.5349, 0.4452, -1.174], ["H", 0.9651, 0.5548, -1.174], ["H", 0.0739, 0.7153, -0.064], ["H", 0.4261, 0.2847, -0.064], ["H", 0.5739, 0.7153, 0.064], ["H", 0.9261, 0.2847, 0.064], ["H", 0.0349, 0.4452, 1.174], ["H", 0.4651, 0.5548, 1.174], ["H", 0.2305, 0.1878, 3.251], ["H", 0.2695, 0.8122, 3.251], ["H", 0.1477, 0.0178, 3.732], ["H", 0.3523, 0.9822, 3.732], ["H", 0.1659, 0.6516, 4.402], ["H", 0.3341, 0.3483, 4.402], ["C", 0.75, 0.5, -3.608], ["C", 0.746, 0.3336, -3.449], ["C", 0.754, 0.6664, -3.449], ["C", 0.694, 0.4071, -2.857], ["C", 0.806, 0.5929, -2.857], ["C", 0.6859, 0.2443, -2.818], ["C", 0.8141, 0.7557, -2.818], ["C", 0.5795, 0.3893, -1.629], ["C", 0.9205, 0.6107, -1.629], ["C", 0.5692, 0.2262, -1.599], ["C", 0.9308, 0.7738, -1.599], ["C", 0.5166, 0.2993, -1.008], ["C", 0.9834, 0.7007, -1.008], ["C", 0.5021, 0.1293, -0.925], ["C", 0.9979, 0.8707, -0.925], ["C", 0.0021, 0.1293, 0.925], ["C", 0.4979, 0.8707, 0.925], ["C", 0.0166, 0.2993, 1.008], ["C", 0.4834, 0.7007, 1.008], ["C", 0.0692, 0.2262, 1.599], ["C", 0.4308, 0.7738, 1.599], ["C", 0.0795, 0.3893, 1.629], ["C", 0.4205, 0.6107, 1.629], ["C", 0.1859, 0.2443, 2.818], ["C", 0.3141, 0.7557, 2.818], ["C", 0.194, 0.4071, 2.857], ["C", 0.306, 0.5929, 2.857], ["C", 0.246, 0.3336, 3.449], ["C", 0.254, 0.6664, 3.449], ["C", 0.25, 0.5, 3.608], ["O", 0.75, 0.5, -4.828], ["O", 0.75, 0.0, -3.194], ["O", 0.5138, 0.0593, -1.57], ["O", 0.9862, 0.9407, -1.57], ["O", 0.5648, 0.8753, -0.277], ["O", 0.9352, 0.1247, -0.277], ["O", 0.0648, 0.8753, 0.277], ["O", 0.4352, 0.1247, 0.277], ["O", 0.0138, 0.0593, 1.57], ["O", 0.4862, 0.9407, 1.57], ["O", 0.25, 0.0, 3.194], ["O", 0.25, 0.5, 4.828]], "relaxed_in": "r²SCAN+rVV10"}, "bulk_crystal": {"cell": {"a": 14.415, "b": 6.365, "c": 6.894, "beta": 103.81}, "sites": [["Zn", "2e", 0, 0.1878, 0.25], ["H", "4g", 0.0287, 0.4073, 0.8606], ["H", "4g", 0.172, 0.4689, 0.1417], ["H", "4g", 0.3019, 0.0885, 0.4778], ["H", "4g", 0.3323, 0.3682, 0.7559], ["H", "4g", 0.461, 0.0704, 0.0961], ["C", "2f", 0.5, 0.4757, 0.25], ["C", "4g", 0.1309, 0.0863, 0.9778], ["C", "4g", 0.2272, 0.1804, 0.052], ["C", "4g", 0.2356, 0.3834, 0.1315], ["C", "4g", 0.309, 0.0683, 0.0406], ["C", "4g", 0.3248, 0.4735, 0.1969], ["C", "4g", 0.3985, 0.1581, 0.1088], ["C", "4g", 0.4073, 0.3617, 0.1875], ["O", "2e", 0, 0.497, 0.25], ["O", "2f", 0.5, 0.6685, 0.25], ["O", "4g", 0.0574, 0.1907, 0.9892], ["O", "4g", 0.1259, 0.0952, 0.4014]], "relaxed_in": "r²SCAN+rVV10", "starting_structure": "a measured one from the Crystallography Open Database"}}, "ground_state": {"method": "r²SCAN+rVV10", "program": "dft", "energy_above_hull_meV_per_atom": 181, "magnetic_order": "none"}, "notes_on_the_results": {"notes": ["The state of the free layer is in doubt, since its cell was still changing at our limit on its steps. So the relaxed layer's figures are unreliable, and none is given as a value. Its structure is given as its runs left it.", "The layer changes its shape when it's freed, with atoms moving by up to 0.8 Å.", "The layer's gap comes out indirect, with its valence top at Γ and its conduction bottom at k = (0.5, 0), but by under 0.1 eV, too little for the method to settle.", "In HSE06, by the DFT code, at the same positions and without spin–orbit coupling, the layer's gap is 4.17 eV, direct or nearly so. The crystal's gap in HSE06 is 3.53 eV."]}, "run_times": {"this_property": ["r²SCAN+rVV10 single point, 5 runs (64 atoms): from 16 s to 19 s (both of those: 40 k-points) on 16 vCPUs (AMD EPYC), summing to 87 s.", "r²SCAN+rVV10 relaxation in a fixed cell, 12 runs (64 atoms, 8 k-points, cell with vacuum): from 23 s (6 steps) to 59 s (12 steps) on 16 vCPUs (AMD EPYC), summing to 7.2 min.", "r²SCAN+rVV10 single point with band energies, 2 runs (64 atoms, 8 k-points, cell with vacuum): 60 s (bands at 52 k-points) and 62 s (bands at 44 k-points) on 16 vCPUs (AMD EPYC).", "HSE06 single point with band energies, 2 runs (64 atoms): 22 s (18 k-points, bands at 1 k-point) and 34 s (4 k-points, bands at 3 k-points, cell with vacuum) on 32 vCPUs (AMD EPYC).", "Together these used 3.4 vCPU-hours."]}}